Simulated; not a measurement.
{"material": "A free film of polar orthorhombic (Pca2₁) Hf0.5Zr0.5O2 with (101) faces, 8 layers of cations thick, at its crystal's own lattice, with 5 × (H2O taken up) on each face of the cell", "series": ["A free film of polar orthorhombic (Pca2₁) Hf0.5Zr0.5O2 with (101) faces, 8 layers of cations thick, at its crystal's own lattice, with both faces ended alike. What changes is the ending.", "A free film of a compound in the phase polar orthorhombic (Pca2₁) with (101) faces, 8 layers of cations thick, at its crystal's own lattice, with 5 × (H2O taken up) on each face of the cell. What changes is the compound.", "A free film of Hf0.5Zr0.5O2 with faces that come from the fluorite cube's {110}, 8 layers of cations thick, at its crystal's own lattice, with 5 × (H2O taken up) on each face of the cell. What changes is the phase and its face.", "A free film of polar orthorhombic (Pca2₁) Hf0.5Zr0.5O2 with (101) faces, 8 layers of cations thick, at its crystal's own lattice, with n × (H2O taken up) on each face of the cell. What changes is the number n."], "method": "Plane-wave PAW DFT in VASP 6.6.1, with static nuclei and a 600 eV cutoff, on a neutral periodic film of Zr8Hf8O42H20 with 14 Å of vacuum and a dipole correction. It was cut from the crystal's r²SCAN+rVV10 structure (indexed on a cell of 5.248, 5.039 and 5.061 Å at 90.0°, 90.2° and 90.0°), with a face of 5.039 × 7.304 Å at 90.0°. Hf and Zr fill alternate planes, which cross the film. Energies are on a 2×1 k-mesh that is shifted off Γ. Levels are on a 2×2 one with Γ, which can miss a band's edge, and so are HSE06's energies, as differences from r²SCAN+rVV10's. One-shot HSE06 is HSE06's energy and levels on r²SCAN+rVV10's orbitals, without self-consistency. There is no vibrational energy, substrate or electrode. The learned potential PET-MAD, with an electrostatic term of ours, relaxed 3139 arrangements of a face on 2 cuts of the crystal, with the inside held, and then 64 whole films. It also relaxed 10 starts made from the forms that like films take at another thickness or strain, in a smaller cell or in a like compound, or from its own with Hf and Zr exchanged. With steps from PET-MAD, r²SCAN+rVV10 relaxed 7 structures, and this is the lowest that keeps the phase. The others ended +0.06, +0.08, +0.19, +0.19, +0.25 and +0.27 eV from it. No larger cell was searched, and no other phase unless this film or a like one fell into it. Every atom was free, with no symmetry. The other functionals' values are single points on that structure and on its crystal's. By our own marks, a film keeps its phase if at most a twentieth of its middle layers' bonds break, as few are new, and as vectors they lie within 0.35 Å of the crystal's on average. A bond that moves by over 1.2 Å counts as broken.", "known_errors": ["r²SCAN+rVV10's adsorption energies of water, with no vibrations, against 10 heats measured on oxides' powders: 39% off on average (our mark is 25%), and 10 are too large in size; the changes between them are 59% off (mark 50%), and 26 of 33 go the right way. This missed our marks.", "r²SCAN+rVV10's adsorption energies of water and ammonia, with no vibrations, against 6 from thermal desorption off single faces of TiO2 and MgO: 24% off on average (our mark is 25%), and 5 are too large in size; the changes between them are 40% off (mark 50%), and 6 of 6 go the right way. This met our marks.", "r²SCAN+rVV10's surface energies with water, against 7 measured on powders: 62% off on average (our mark is 25%), and 0 are too large in size; the changes between them are 92% off (mark 50%), and 13 of 17 go the right way. This missed our marks.", "The crystals' ionisation energies in HSE06, one-shot or self-consistent, against 9 from photoemission on oxides and GaN: 7% off on average (our mark is 10%), and 3 are too large in size; the changes between them are 71% off (mark 50%), and 24 of 27 go the right way. This missed our marks.", "A search with twice the effort, from another seed, found a lower form, by over 0.02 J/m², in 3 of 34 films with an ending or moved ions that keep their phase. The largest gain was 0.09 J/m², or 8% of their mean surface energy.", "The records give the forms so found, but a film with no such start may have missed as much.", "With hydrogen on the faces, the levels depend on which of several nearly tied arrangements is lowest. In 33 of our first 94 watered films with several forms, those within 0.1 eV of each other differed by over 0.5 eV in the vacuum's step, and by up to 1.9 eV, or 30% of an ionisation energy.", "In PBEsol, Quantum ESPRESSO's energies for each area differ from VASP's by 1.1% on average, in 82 of our bare films.", "On average over the 306 of our bare Hf0.5Zr0.5O2 films that had both, one-shot HSE06 differs from self-consistent HSE06 by 0.2% in the energy for each area, +0.05 eV (+0.6%) in the ionisation energy and +0.13 eV (+2.4%) in the gap."], "doubts": ["Some of these results are doubtful; see the notes after them."], "thickness_at_the_crystal's_density_nm": 1.45, "r²SCAN+rVV10_phase": "Of the 81 bonds that its middle has as cut, it has broken 0, and it has made 1 new. As vectors they lie 0.18 Å from the crystal's. The coordination there is 6.5. So it keeps its phase.", "energies": {"about": "The film's energy over that of its crystal and the gases, for the area of its two faces, so it's their mean. The cell takes up 10 H2O, as free molecules at 0 K.", "excess_energy_J_per_m2": {"r²SCAN+rVV10": -0.672, "r²SCAN": -0.643, "PBEsol": -0.76, "LDA": -1.319, "one-shot HSE06": -0.457}, "the_compound's_usual_phase": "monoclinic (P2₁/c)", "the_film's_energy_over_that_phase's_crystal_and_the_gases_meV_per_cation": {"r²SCAN+rVV10": -154.2, "r²SCAN": -129.9, "PBEsol": -163.0, "LDA": -335.6, "one-shot HSE06": -65.1}, "its_own_crystal's_part_of_that_meV_per_cation": {"r²SCAN+rVV10": 38.7, "r²SCAN": 54.6, "PBEsol": 55.2, "LDA": 43.3, "one-shot HSE06": 66.1}, "coverage": "13.59 × (H2O taken up) per nm²", "energy_of_the_change_from_the_bare_film_eV": {"for": "each (H2O taken up)", "r²SCAN+rVV10": -1.323, "r²SCAN": -1.192, "PBEsol": -1.191, "LDA": -1.551, "one-shot HSE06": -1.038, "methods_agree_on_the_sign": "yes"}}, "r²SCAN+rVV10_stress": {"about": "The film's stress beyond its crystal's, as the mean of its two faces. It's positive where a face would shrink, and x is along the cell's first axis.", "excess_stress_N_per_m": {"xx": -1.82, "yy": -1.35, "xy": -0.46}}, "r²SCAN+rVV10_polarisation": {"the_crystal's_bound_charge_by_formal_charges": "0.87 e on each face of the cell (38 μC/cm²), positive on the bottom", "cations'_mean_shift_against_the_anions_along_x_y_and_the_normal_A": {"in_the_crystal": [0.0, -0.211, -0.197], "in_the_film's_middle": [0.01, -0.169, -0.064]}, "about_that_shift": "The film's is the crystal's, plus the mean change in each middle cation's offset from the centre of the 8 anions that are its nearest in the unstrained crystal.", "that_shift_in_the_middle_along_the_crystal's_as_percent_of_it": 58}, "levels_eV": {"the_top's_vacuum_over_the_bottom's": {"r²SCAN+rVV10": 3.73, "r²SCAN": 3.73, "PBEsol": 3.54, "LDA": 3.6}, "about_the_edges": "Against the vacuum beside each face. The film's own edges are its last filled and first empty levels, wherever in the film they lie. The crystal's edges are those of the bulk, placed by the mean potential at the middle layers' cations, so they leave out surface states and confinement.", "the_film's_own_edges": {"r²SCAN+rVV10": {"top": {"ionisation_energy": 7.63, "electron_affinity": 4.49}, "bottom": {"ionisation_energy": 3.9, "electron_affinity": 0.76}, "gap": 3.14}, "one-shot HSE06": {"top": {"ionisation_energy": 8.43, "electron_affinity": 4.33}, "bottom": {"ionisation_energy": 4.7, "electron_affinity": 0.61}, "gap": 4.09}}, "the_crystal's_edges": {"r²SCAN+rVV10": {"top": {"ionisation_energy": 8.34, "electron_affinity": 3.84}, "bottom": {"ionisation_energy": 4.62, "electron_affinity": 0.12}, "gap": 4.5}, "one-shot HSE06": {"top": {"ionisation_energy": 9.09, "electron_affinity": 3.37}, "bottom": {"ionisation_energy": 5.37, "electron_affinity": -0.35}, "gap": 5.72}}, "change_in_the_crystal's_ionisation_energy_from_the_bare_film_as_the_faces'_mean": {"r²SCAN+rVV10": -0.18, "one-shot HSE06": -0.18, "methods_agree_on_the_sign": "yes"}}, "r²SCAN+rVV10_structure": {"about": "Coordinations are Hoppe's effective ones, with their weighted bond lengths. An anion's charge is Bader's, with its hydrogens'. A face's anions are those down to 1.2 Å under its outer layer of cations.", "space_group_within_0.05_A": "P1", "its_cut_leaves_two_like_faces": false, "the_crystal": {"coordination": 6.8, "bond_A": 2.139, "bader_charge_e": 2.67, "anions": ["4 O on 3 cations at 2.11 Å, -1.33 e", "4 O on 4 cations at 2.18 Å, -1.34 e"]}, "layers_of_cations_from_the_top": {"coordination": [6.6, 6.7, 6.5, 6.5, 6.5, 6.6, 6.5, 6.6], "bond_A": [2.134, 2.136, 2.127, 2.129, 2.124, 2.132, 2.124, 2.123], "bader_charge_e": [2.7, 2.68, 2.67, 2.68, 2.67, 2.67, 2.67, 2.69]}, "spacings_between_them_A": [1.84, 1.83, 1.836, 1.833, 1.842, 1.863, 1.678], "their_changes_from_the_crystal's_percent": [1.2, 0.7, 1.0, 0.8, 1.3, 2.5, -7.7], "each_face's_anions_and_any_foreign_ones_inside": {"top": ["3 O on 3 cations at 2.10 Å, -1.32 e", "2 OH on 1 cation at 2.09 Å, -0.67 e", "2 OH on 2 cations at 2.15 Å, -0.68 e", "2 OH2 on 0 cations, -0.00 e", "1 OH2 on 1 cation at 2.22 Å, -0.01 e"], "bottom": ["2 O on 3 cations at 2.09 Å, -1.32 e", "2 OH on 1 cation at 2.11 Å, -0.69 e", "1 OH on 2 cations at 2.16 Å, -0.69 e", "1 OH on 3 cations at 2.27 Å, -0.69 e", "2 OH2 on 0 cations, -0.01 e", "1 OH2 on 1 cation at 2.26 Å, -0.01 e"]}, "cell_A": [[5.039, 0.0, 0.0], [0.0, 7.304, 0.0], [0.0, 0.0, 35.5]], "fractional_positions": {"H": "0.7961 0.8987 0.8023; 0.2339 0.9294 0.7834; 0.8581 0.7723 0.7698; 0.4777 0.8631 0.7596; 0.4629 0.1395 0.7520; 0.9140 0.3692 0.7462; 0.5436 0.5841 0.7374; 0.2959 0.2888 0.7297; 0.1030 0.9709 0.7118; 0.0667 0.5216 0.6982; 0.6483 0.7686 0.2936; 0.8585 0.3440 0.2925; 0.6846 0.0677 0.2707; 0.0383 0.1509 0.2567; 0.4267 0.6280 0.2546; 0.9631 0.6633 0.2516; 0.4275 0.1360 0.2468; 0.8086 0.8398 0.2412; 0.2365 0.4068 0.2385; 0.1887 0.3181 0.1977", "O": "0.9401 0.8267 0.7921; 0.4144 0.9660 0.7753; 0.4853 0.2506 0.7348; 0.6232 0.7023 0.7330; 0.9972 0.3412 0.7225; 0.9261 0.9750 0.7016; 0.0754 0.6095 0.6766; 0.5672 0.4776 0.6740; 0.4813 0.0015 0.6738; 0.0495 0.2389 0.6475; 0.4488 0.7360 0.6266; 0.9280 0.8487 0.6249; 0.5196 0.2528 0.6218; 0.9481 0.4951 0.5943; 0.5303 0.9882 0.5758; 0.0593 0.1058 0.5721; 0.4701 0.5174 0.5719; 0.0470 0.7552 0.5418; 0.4697 0.2489 0.5250; 0.9396 0.3658 0.5200; 0.5250 0.7749 0.5198; 0.9475 0.0153 0.4903; 0.5270 0.5050 0.4732; 0.4670 0.0377 0.4686; 0.0554 0.6219 0.4678; 0.0510 0.2747 0.4378; 0.4748 0.7697 0.4230; 0.9469 0.8791 0.4169; 0.5336 0.2898 0.4165; 0.9844 0.5268 0.3805; 0.4873 0.5559 0.3698; 0.5182 0.0179 0.3690; 0.0368 0.1343 0.3631; 0.0442 0.8009 0.3336; 0.4192 0.2898 0.3231; 0.5309 0.7862 0.3153; 0.8754 0.4345 0.3124; 0.9708 0.0935 0.2796; 0.4887 0.0418 0.2645; 0.2659 0.5708 0.2641; 0.7834 0.7115 0.2464; 0.2200 0.2872 0.2235", "Hf": "0.7304 0.2235 0.6833; 0.2709 0.4763 0.6314; 0.7363 0.7380 0.5801; 0.2649 0.9974 0.5278; 0.7361 0.2560 0.4758; 0.2708 0.5141 0.4245; 0.7437 0.7760 0.3730; 0.2655 0.0284 0.3196", "Zr": "0.7040 0.7511 0.6767; 0.2643 0.0085 0.6249; 0.7341 0.2687 0.5731; 0.2640 0.5278 0.5219; 0.7355 0.7878 0.4707; 0.2652 0.0463 0.4182; 0.7199 0.2987 0.3648; 0.2417 0.5527 0.3237"}}, "notes_on_the_results": {"doubts": ["By formal charges, the crystal's polarisation and any moved ions leave over 11 μC/cm² on each face. So its energy and stress include those of the field and the changed polarisation throughout it, and aren't its faces' own.", "The bare film that its change counts from is only metastable, 0.21 J/m² over one that has left the phase, in r²SCAN+rVV10.", "Some of its molecules are on no cation, and can turn at little cost, so its levels and the vacuum's step are those of just one of many nearly tied arrangements."]}, "run_times": ["a crystal's r²SCAN+rVV10 relaxation in VASP, with steps from PET-MAD, 5 runs (12 to 24 atoms): 246 to 776 s each on 16 vCPUs (AMD EPYC, Intel Xeon).", "a search of the faces with the learned potential PET-MAD, 6 runs (48 to 78 atoms): 270 to 2,543 s each on 16 vCPUs (AMD EPYC, Intel Xeon).", "a film's r²SCAN+rVV10 relaxation in VASP, with steps from PET-MAD, 13 runs (48 to 78 atoms): 386 to 2,201 s each on 16 vCPUs (AMD EPYC, Intel Xeon).", "relaxations with the learned potential PET-MAD, 7 runs (48 to 78 atoms): 37 to 138 s each on 8 vCPUs (AMD EPYC, Intel Xeon).", "a film's single points in VASP, in r²SCAN+rVV10, r²SCAN, PBEsol and the LDA, with Bader's charges by critic2, 2 runs (48 to 78 atoms): 1,227 to 1,564 s each on 16 vCPUs (AMD EPYC).", "a film's one-shot HSE06 single point in VASP, after one in r²SCAN+rVV10, 2 runs (48 to 78 atoms): 612 to 1,577 s each on 16 vCPUs (AMD EPYC).", "a crystal's single points in VASP, in r²SCAN+rVV10, r²SCAN, PBEsol and the LDA, with Bader's charges by critic2 (12 atoms): 143 s on 8 vCPUs (Intel Xeon).", "a crystal's one-shot HSE06 single point in VASP, after one in r²SCAN+rVV10, 3 runs (12 atoms): 174 to 288 s each on 8 vCPUs (AMD EPYC).", "a crystal's single points in VASP, in r²SCAN+rVV10, r²SCAN, PBEsol and the LDA, with Bader's charges by critic2, 2 runs (12 atoms): 169 to 322 s each on 16 vCPUs (AMD EPYC).", "a film's HSE06 single point in VASP, after one in r²SCAN+rVV10 (48 atoms): 5,408 s on 32 vCPUs (Intel Xeon).", "a crystal's HSE06 single point in VASP, after one in r²SCAN+rVV10 (12 atoms): 976 s on 32 vCPUs (AMD EPYC).", "a molecule's r²SCAN+rVV10 relaxation in VASP, and its single points in the other functionals (3 atoms): 457 s on 16 vCPUs (AMD EPYC)."]}